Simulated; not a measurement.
{"formula": "V2CrGa2", "space_group": "C2/m", "property": "Bader charges", "method": {"name": "r²SCAN, with Bader's analysis of the density", "program": "our DFT code", "known_error": "In our tests on over 100 crystals, our DFT code's and VASP's mean charges of an element differed by 0.01 e in the median, and by about 0.3 e at most, in perchlorates, where our DFT code's match a calculation with all the electrons."}, "notes": ["Sites are numbered by element in the order of the structure's list, and are given only where an element's atoms differ by 0.05 e or more.", "A Bader charge is not an oxidation state: in a salt it's usually smaller, and in an alloy it also counts how the atoms share the space.", "Our own script averages the atoms' charges, and gives any maximum of the density on a bond between two like atoms of a non-metal or metalloid to those atoms.", "Electrons between the atoms, as in an electride, count as an atom's unless the density has a maximum there.", "The remaining notes are on the crystal's structure and ground state.", "r²SCAN puts the magnetic metals Cr, Fe and Co too low in energy beside many of their compounds, so one that has been made can seem unstable, most of all where that element is among its competing phases.", "r²SCAN can give a metal moments that are too large, or that the real one lacks, and can choose the wrong order.", "r²SCAN's large moments on V made several metals' volumes over 5% too large in our tests."], "structure": {"cell": {"a": 12.679, "b": 4.212, "c": 5.293, "beta": 93.4}, "sites": [["V", "4i", 0.0972, 0, 0.4719], ["V", "4i", 0.106, 0, 0.974], ["Cr", "4i", 0.2966, 0, 0.8339], ["Ga", "4i", 0.2982, 0, 0.3179], ["Ga", "4i", 0.4967, 0, 0.7531]], "relaxed_in": "r²SCAN", "starting_structure": "a calculated one from the Alexandria database"}, "values": {"mean_charges_e": {"V": 0.56, "Cr": 0.18, "Ga": -0.65}, "charges_of_unlike_sites_e": {"V1": 0.6, "V2": 0.51, "Ga1": -0.68, "Ga2": -0.62}, "mean_basin_volumes_Å3": {"V": 12.2, "Cr": 12.9, "Ga": 16.6}}, "ground_state": {"method": "r²SCAN", "program": "our DFT code", "energy_above_hull_meV_per_atom": 56, "magnetic_order": "antiferromagnetic"}, "run_times": {"this_property": ["Our DFT code, r²SCAN single point with Bader charges (20 atoms, 324 k-points, spin-polarised): 79 s on 16 vCPUs (AMD EPYC)."]}}